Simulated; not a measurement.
{"formula": "SrZn2Ge2", "space_group": "C2/m", "property": "electric field gradients and quadrupole couplings", "method": {"name": "r²SCAN", "program": "dft", "known_error": "In our tests on 74 crystals, 83 quadrupole couplings of various elements lay typically 10% from the measured ones, and within 25% four times in five, though small ones can be far off."}, "notes": ["The gradients are for atoms at rest. Vzz is the tensor's principal value of largest size. A coupling is the size of eQVzz/h, for the isotope's tabulated quadrupole moment Q (Stone, IAEA, INDC(NDS)-0833, 2021)."], "caution": "Some of these results are doubtful; see the notes after them.", "values": {"sites": {"Sr": {"Vzz_1e21_V_per_m2": 1.89, "asymmetry": 0.22, "isotope": "87Sr", "quadrupole_coupling_size_MHz": 13.9, "highest_NQR_line_MHz": 2.31}, "Zn": {"Vzz_1e21_V_per_m2": 1.49, "asymmetry": 0.92, "Vzz_axis": "at 61° to its shortest bond (to Ge)", "isotope": "67Zn", "quadrupole_coupling_size_MHz": 4.4, "highest_NQR_line_MHz": 1.18}, "Ge": {"Vzz_1e21_V_per_m2": 8.39, "asymmetry": 0.23, "isotope": "73Ge", "quadrupole_coupling_size_MHz": 39.8, "highest_NQR_line_MHz": 6.6}}}, "structure": {"cell": {"a": 6.243, "b": 6.169, "c": 6.059, "beta": 119.88}, "sites": [["Sr", "2a", 0, 0, 0], ["Zn", "4h", 0, 0.2232, 0.5], ["Ge", "4i", 0.408, 0, 0.7568]], "relaxed_in": "r²SCAN", "starting_structure": "a calculated one from the Alexandria database"}, "ground_state": {"method": "r²SCAN", "program": "dft", "energy_above_hull_meV_per_atom": 0, "magnetic_order": "none"}, "notes_on_the_results": {"notes": ["At Sr and Ge, a coarser mesh of k-points may change the gradient by up to a quarter, or by 0.04 × 10²¹ V/m² where it is small.", "Where the asymmetry is near 1, Vzz's sign and axis say little."]}, "run_times": {"this_property": ["r²SCAN single point with electric field gradients, 2 runs (5 atoms): 10 s (1,944 k-points) and 45 s (4,000 k-points) on 16 vCPUs."]}}